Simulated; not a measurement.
{"formula": "CaIrF6", "space_group": "Fm-3m", "property": "effective masses", "method": {"name": "r²SCAN without spin–orbit coupling or phonons, as the bare bands' conductivity masses, averaged over each edge's carriers at 300 K", "program": "Our DFT code and BoltzTraP2 26.3.1", "known_error": "We have no test on magnets or on bands as narrow as its electrons' and holes', whose masses depend strongly on the functional, and whose real carriers often hop as small polarons."}, "notes": ["The distance to the next band is the least at one k-point, among the states within 0.1 eV of the edge.", "The masses are averaged over magnetic domains.", "A density-of-states mass is that of one band with both spins which would hold as many carriers.", "Spin–orbit coupling on its heavy atoms can change the masses markedly.", "The moments are held in their order, which a real crystal may have lost at 300 K. Another order, even of nearly the same energy, can halve or double a heavy mass.", "The remaining notes are on the crystal's structure and ground state.", "The ground state's two gaps alone don't show whether spin–orbit coupling has inverted the bands.", "With spin–orbit coupling a gap in r²SCAN is usually too narrow, unless the bands are inverted, so it needn't be nearer the real one than the gap without.", "The magnetic orders were compared without spin–orbit coupling, which is strong on Ir, and can change which is lowest.", "r²SCAN can choose the wrong magnetic order, or give one to a crystal that really has none."], "caution": "Some of these results are doubtful; see the notes after them.", "structure": {"cell": {"a": 8.355}, "sites": [["Ca", "4a", 0, 0, 0], ["Ir", "4b", 0.5, 0.5, 0.5], ["F", "24e", 0.2681, 0, 0]], "relaxed_in": "r²SCAN", "starting_structure": "a calculated one from the Alexandria database"}, "values": {"electron_mass_mₑ": 4.8, "electron_density_of_states_mass_mₑ": 5.8, "effective_density_of_conduction_states_at_300_K_per_cm3": 3.5e+20, "conduction_bottom_at": "Γ", "distance_to_the_next_conduction_band_of_its_spin_eV": 2.86, "distance_to_the_conduction_bottom_of_the_other_spin_eV": 2.66, "hole_mass_mₑ": 7.1, "hole_density_of_states_mass_mₑ": 12, "effective_density_of_valence_states_at_300_K_per_cm3": 1.1e+21, "valence_top_at": "X", "distance_to_the_next_valence_band_of_its_spin_eV": 0.0, "distance_to_the_valence_top_of_the_other_spin_eV": 0.26}, "ground_state": {"method": "r²SCAN", "program": "our DFT code", "energy_above_hull_meV_per_atom": 14, "magnetic_order": "ferromagnetic", "kind_of_order_is_decided_in_this_method": false}, "repeats": [{"of": "a calculation of effective masses", "report": ["Carrier masses, on the structure that our DFT code relaxed, by BoltzTraP2 on VASP's bands in r²SCAN without spin–orbit coupling, whose gap is 0.38 eV. They are averaged over the carriers in all of a band edge's valleys at 300 K, with one relaxation time, and over magnetic domains.", "Electrons, whose edge lies at Γ: 4.75 mₑ in all directions. Their band comes within 0.02 eV of that edge at X, where the gap counts as direct. Their density-of-states mass, that of one band with both spins which would hold as many carriers as all their valleys do, is 5.76 mₑ. At the edge's own wavevector, the next band of its spin lies 2.84 eV higher. Among the states within 0.1 eV of the edge, that vertical distance is no smaller. The other spin's edge lies about 2.63 eV higher.", "Holes, whose edge lies at X: 7.12 mₑ in all directions. Their density-of-states mass, that of one band with both spins which would hold as many carriers as all their valleys do, is 12.2 mₑ. Two bands of one spin meet at the edge, to within 5 meV. The other spin's edge lies about 0.26 eV lower.", "Each run chooses its own uniform k-mesh, which here has 343 points, so part of any difference from another run may be the mesh's."], "run_times": {"this_calculation": ["BoltzTraP2, band interpolation and Boltzmann transport (8 atoms, 5 bands, 277 irreducible k-points): 8 s on 4 vCPUs (AMD EPYC)."]}}], "notes_on_the_results": {"notes": ["The conduction band comes within 0.02 eV of its bottom at X too.", "Two bands of one spin meet at the valence top, to within 5 meV.", "The gap of these bands, 0.36 eV, is well under HSE06's, 1.99, so their edges may be other states than the real ones, or have other shapes.", "The remaining notes are on the crystal's structure and ground state.", "The crystal lies 14 meV per atom above another structure of this formula, one built by analogy with a form of CaRhF₆, in space group R-3.", "The magnetic order is undecided, since the lowest states are too close to rank with confidence.", "The gap depends on the order: in r²SCAN and on the same k-points, another state, with opposed spins and no net moment, has a gap that is 0.08 eV wider.", "A distortion to a lower symmetry shifts atoms by up to 0.04 Å, which is averaged out in the structure that is given.", "Without a U, the gap in r²SCAN of a compound with moments on an open d shell can be several times too narrow.", "Spin–orbit coupling takes the ground state's largest spin moment from 0.51 to 0.03 μB."]}, "run_times": {"this_property": ["Our DFT code, r²SCAN single point with band energies, 3 runs (8 atoms, 7×7×7 k-mesh, spin-polarised): from 13 s (bands at 1 k-point) to 22 s (bands at 39 k-points) on 4 vCPUs (AMD EPYC), summing to 53 s.", "Our DFT code, r²SCAN single point with band energies, 3 runs (8 atoms, 7×7×7 k-mesh, spin-polarised): from 18 s (bands at 238 k-points) to 19 s (bands at 320 k-points) on 16 vCPUs (AMD EPYC), summing to 56 s.", "BoltzTraP2, band interpolation and Boltzmann transport (8 atoms, 5 bands, 277 irreducible k-points): 7 s on 4 vCPUs (Intel Xeon).", "Together these used 19 vCPU-minutes."]}}